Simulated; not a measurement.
{"series": "Hf0.25Zr0.75O2 with 4 X on cation sites and 2 anion vacancies, in a cell of 32 formula units, stress-free", "what_changes": "the element X", "about": "These values are gathered from the members' own records, and the series may have further members that aren't given here. A pair of members is compared in the methods that have both. The methods disagree on it if two put it in opposite orders, each by more than any stated margin, and it's otherwise too close to tell if one is within that margin. Signs are counted likewise. A percentage is null where the mean size is within the margin. Agreement between methods doesn't show that they're right.", "quantities": [{"quantity": "the monoclinic (P2₁/c) phase's energy over the polar phase's, in meV per formula unit"}, {"quantity": "the tetragonal (P4₂/nmc) phase's energy over the polar phase's, in meV per formula unit"}, {"quantity": "the polar phase's gap, in eV", "methods_and_checks": ["DFT, from structures that the learned potential PET-MAD proposed. Each semilocal functional has its own relaxations, and any other method is a single point on those of r²SCAN+rVV10. The gap counts a defect's level. The nearest checks against measurements follow. The HSE06 gap, against a film of Hf0.5Zr0.5O2: 6% too high on 1 value (mark 10%). This met our marks."], "agreement": {"margin": 0.03, "all methods": {"on_each_pair's_order": {"agree": 8, "disagree": 0, "too_close_to_tell": 7}}, "PBEsol against r²SCAN+rVV10": {"on_each_pair's_order": {"agree": 9, "disagree": 0, "too_close_to_tell": 6}, "mean_difference": -0.482, "mean_absolute_difference_as_percent_of_the_mean_size": 11.7}, "HSE06 against r²SCAN+rVV10": {"on_each_pair's_order": {"agree": 9, "disagree": 0, "too_close_to_tell": 6}, "mean_difference": 1.11, "mean_absolute_difference_as_percent_of_the_mean_size": 27.0}, "LDA against r²SCAN+rVV10": {"on_each_pair's_order": {"agree": 7, "disagree": 0, "too_close_to_tell": 3}, "mean_difference": -0.47, "mean_absolute_difference_as_percent_of_the_mean_size": 11.4}, "r²SCAN against r²SCAN+rVV10": {"on_each_pair's_order": {"agree": 4, "disagree": 0, "too_close_to_tell": 6}, "mean_difference": 0.026, "mean_absolute_difference_as_percent_of_the_mean_size": 0.6}}}, {"quantity": "the barrier to uniform reversal by the tetragonal structure, in meV per formula unit"}, {"quantity": "the barrier to uniform reversal across the cation planes, in meV per formula unit"}, {"quantity": "the barrier on the lowest free path found, in meV per formula unit"}, {"quantity": "the polarisation that reverses by the tetragonal structure, in μC/cm²", "methods_and_checks": ["DFT, from structures that the learned potential PET-MAD proposed. Each semilocal functional has its own relaxations, and any other method is a single point on those of r²SCAN+rVV10. The nearest checks against measurements follow, for r²SCAN+rVV10. The polarisation by the tetragonal route, against spontaneous ones inferred from Y-doped HfO2 films: 12% off on 3 values (mark 20%). This met our marks. That polarisation, against √3 times the remanent one of (111) HfO2 films with Ce, Y or Zr: 2.1 times as large on 5 values (mark 20%); the changes are 46% off; 2 of 2 go the right way. This missed our marks. A remanent value counts only the part of a film that is polar and switches."], "agreement": {"margin": 0.3, "all methods": {"on_each_pair's_order": {"agree": 0, "disagree": 0, "too_close_to_tell": 1}}, "r²SCAN against r²SCAN+rVV10": {"on_each_pair's_order": {"agree": 1, "disagree": 0}, "mean_difference": -1.0, "mean_absolute_difference_as_percent_of_the_mean_size": 2.5}, "PBEsol against r²SCAN+rVV10": {"on_each_pair's_order": {"agree": 1, "disagree": 0}, "mean_difference": 0.75, "mean_absolute_difference_as_percent_of_the_mean_size": 1.9}, "LDA against r²SCAN+rVV10": {"on_each_pair's_order": {"agree": 0, "disagree": 0, "too_close_to_tell": 1}, "mean_difference": 0.15, "mean_absolute_difference_as_percent_of_the_mean_size": 2.6}}}, {"quantity": "the polarisation that reverses across the cation planes, in μC/cm²", "methods_and_checks": ["DFT, from structures that the learned potential PET-MAD proposed. Each semilocal functional has its own relaxations, and any other method is a single point on those of r²SCAN+rVV10. The nearest checks against measurements follow, for r²SCAN+rVV10. The polarisation by the tetragonal route, against spontaneous ones inferred from Y-doped HfO2 films: 12% off on 3 values (mark 20%). This met our marks. That polarisation, against √3 times the remanent one of (111) HfO2 films with Ce, Y or Zr: 2.1 times as large on 5 values (mark 20%); the changes are 46% off; 2 of 2 go the right way. This missed our marks. A remanent value counts only the part of a film that is polar and switches."]}]}